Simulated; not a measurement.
{"formula": "PtHg", "space_group": "P4/mmm", "property": "sound speeds, the Debye temperature, and rough estimates of the thermal conductivity", "method": {"name": "Christoffel's equation for sound, starting from the crystal as relaxed in PBE+D3", "program": "dft", "run_in": "PBE+D3", "by_quantity": ["Debye temperature, longitudinal speed of sound, transverse speed of sound: PBE+D3, from the elastic constants"], "in_general": "The elastic constants, from strained cells in the ground state's own method, give the speeds and the Debye temperature. Cahill's model gives the conductivity of a glass, and Slack's formula a rough one for the crystal, with no scattering calculated and the anharmonicity guessed from Poisson's ratio. In our test on 51 measured crystals, with r²SCAN's elastic constants, Slack's was typically off by a factor of 2.6, either way. The ground state's own program gives the stresses. Our own scripts fit the elastic constants to them, and apply the published formulas."}, "values": {"longitudinal_sound_speed_of_a_polycrystal_in_km/s": 3.44, "shear_sound_speed_of_a_polycrystal_in_km/s": 1.49, "Debye_mean_of_the_sound_speeds_in_km/s": 1.68, "highest_sound_speed_in_any_direction_in_km/s": 3.57, "lowest_sound_speed_in_any_direction_in_km/s": 1.25, "acoustic_impedance_of_a_polycrystal_in_MRayl": 65.0, "Debye_temperature_from_the_elastic_constants_in_K": 192, "least_lattice_thermal_conductivity_at_300_K_by_Cahill's_model_in_W/(m_K)": 0.51, "lattice_thermal_conductivity_at_300_K_by_Slack's_formula_in_W/(m_K)": null}, "structure": {"cell": {"a": 2.988, "c": 3.896}, "sites": [["Pt", "1a", 0, 0, 0], ["Hg", "1d", 0.5, 0.5, 0.5]], "relaxed_in": "PBE+D3", "starting_structure": "a measured one from the Crystallography Open Database"}, "notes_on_the_results": {"notes": ["Sound, from the elastic constants by the DFT code's PBE+D3: in a polycrystal 3.44 km/s lengthwise and 1.49 in shear, from a bulk modulus of 168 GPa, a shear modulus of 42.0 GPa and a density of 18.88 g/cm³. Its acoustic impedance is 65.0 MRayl.", "The three waves' speeds in km/s are 3.56, 1.61 and 1.25 along a; 3.33, 1.61 and 1.61 along c. Over all directions they range from 1.25 to 3.57.", "Debye temperature: 192 K, from a mean speed of 1.68 km/s, which is over the single crystal's directions and weights the slowest waves most.", "Cahill's model gives 0.51 W/(m K) at 300 K for the conductivity that its lattice would have as a glass, which is roughly the least that it could have.", "In PBE+D3 it is a metal, whose electrons carry and scatter heat, so Slack's estimate is left out."]}, "run_times": {"this_calculation": ["PBE+D3 relaxation in a fixed cell for the elastic constants, 4 runs (2 atoms, 15,309 k-points, 1 step): 4 to 10 s each on 16 vCPUs, summing to 31 s."]}}